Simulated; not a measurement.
{"what": "The passage of one Ag atom through monolayer h-BN with a four-atom hole (one N and its three neighbours) whose 6 rim atoms each carry one H.", "series": ["Metals through monolayer h-BN with a four-atom hole (one N and its three neighbours) whose 6 rim atoms each carry one H (the metal changes)", "Ag through openings in monolayer h-BN (the opening changes)"], "method": "Plane-wave PAW DFT in our DFT code, with a smooth cutoff about 510 eV, Gaussian smearing of 0.01 eV, a dipole correction and a search for lower electronic states at each minimum and top. Structures, and every value that names no other method, are from r²SCAN+rVV10 on Γ alone, at its own lattice constant. The values of HSE06+rVV10, rev-vdW-DF2, RPBE are single points at those structures, and not their own minima or saddles. HSE06's rVV10 has our DFT code's own fitted damping. RPBE has no dispersion. The periodic cell is neutral, with one guest, and the sheet free-standing, with no substrate, metal film or field. Energies are static, with no zero-point or thermal terms, and with collinear spin and no spin–orbit coupling.", "search": "The learned potential PET-MAD-S 1.6 proposed the structures: it dropped the atom on up to ten spots of each face (or of one, where they're alike) and put it at 16 random places in the sheet, all within 3.1 Å of the defect's middle, and relaxed 4 ways through, of which 2 had their minima relaxed in DFT. The minima and tops given here were then relaxed in r²SCAN+rVV10, with every atom free and the cell fixed, the tops by a climbing elastic band. The atom was also dropped into the widest channel in r²SCAN+rVV10 itself. The path is the lowest over all those hops, which may be joined through copies by symmetry. Hops that looked far lower than the highest weren't climbed. No path was tried on which the atom stays behind in place of one of the sheet's, so a lower route may exist.", "lab_check": "The barriers are unchecked, as we found no measured one for a metal's passage through a known opening. Against related measurements, mostly on supported sheets or bulk crystals, r²SCAN+rVV10 missed two of our marks. Taking a top under the free atom's energy plus 0.3 eV as passable, it gave 4 of 5 reported outcomes (3 of them inferred with DFT's help), but not the only one that was blocked, Au at bilayer silica. For K on graphene it gave a binding 46% (0.46 eV) stronger, and a height just over 7% lower, than those on graphite, against marks of 25% and 7%. It met our marks on 6 bond lengths in graphene's holes (1.2% off on average; 4 are EXAFS fits of N-doped carbon powders) and on adatoms' sites and magnetism (5 of 6 right, but not Co's site).", "known_errors": "The search can miss a lower path or minimum. A second one, with other random starts and twice the effort, moved 5 of 58 random cases' barriers by over 0.1 eV: one down by 0.4 eV (53%), and four up by 8 to 14%. Another learned potential led DFT to a barrier over 0.1 eV lower in 2 of 27 (by 4 to 5%), and to such a deeper minimum in 1 of 28 (by 7% of its binding). Cells about twice as large moved 10 barriers by 0.05 eV on average (1.5% of their mean, but 45% of the smallest), and their binding energies by up to 7%, though the cases that depend most on the k-mesh weren't among them. In 4 cases VASP, on the same structures, differed by up to 0.02 eV in the barrier (at most 8%) and up to 0.13 eV in the binding energy (29% of that one).", "definitions": "A minimum counts if the guest has pulled none of the sheet's atoms from its place and lies within 3.9 Å of the defect's axis, or else only where no other was found. A landing is the lowest such one that an atom dropped from that side relaxed into, which can lie within the sheet, or at which the proposed paths stopped at over 0.5 Å from the middle on that side, if the way from there has the same top. A barrier is the path's top over that landing, so it leaves out the energy to get away again afterwards. The binding energy is the free atom's and the empty sheet's, less that of the deepest minimum that counts, which needn't lie on the path. A height is over the sheet's middle plane, as that lies about the atom. The solid metal is fcc Ag.", "empty_sheet": {"cell": "B33N35H6", "unstrained_lattice_constant_A": 2.499, "faces_are_alike": true, "widest_straight_channel_radius_to_the_nuclei_A": 1.78, "buckling_A": 1.79, "cell_moment_muB": {"r²SCAN+rVV10": 0.0, "HSE06+rVV10": 0.0, "rev-vdW-DF2": 0.0, "RPBE": 0.0}, "highest_filled_and_lowest_empty_level_from_the_upper_vacuum_eV": {"r²SCAN+rVV10": [-5.99, -0.99], "HSE06+rVV10": [-6.55, -1.15]}, "about": "This is the lowest form that was found from starts near the plain cut. One whose atoms have hopped to other sites could be lower.", "largest_move_as_the_opening_relaxed_A": 1.51}, "free_atom_moment_muB": {"r²SCAN+rVV10": 1.0, "HSE06+rVV10": 1.0, "rev-vdW-DF2": 1.0, "RPBE": 1.0}, "energies": {"barrier_from_above_eV": {"r²SCAN+rVV10": 1.16, "HSE06+rVV10": 1.31, "rev-vdW-DF2": 1.2, "RPBE": 1.41}, "binding_energy_eV": {"r²SCAN+rVV10": 0.39, "HSE06+rVV10": 0.23, "rev-vdW-DF2": 0.24, "RPBE": -0.22}, "top_over_the_free_atom_eV": {"r²SCAN+rVV10": 0.78, "HSE06+rVV10": 1.08, "rev-vdW-DF2": 0.96, "RPBE": 1.63}, "deepest_minimum_over_the_solid_metal_eV": {"r²SCAN+rVV10": 2.78}, "top_over_the_solid_metal_eV": {"r²SCAN+rVV10": 3.94}, "deepest_minimum_over_an_adatom_on_the_perfect_sheet_eV": {"r²SCAN+rVV10": -0.09, "HSE06+rVV10": -0.05, "rev-vdW-DF2": -0.07, "RPBE": 0.0}, "top_over_an_adatom_on_the_perfect_sheet_eV": {"r²SCAN+rVV10": 1.07, "HSE06+rVV10": 1.26, "rev-vdW-DF2": 1.14, "RPBE": 1.41}}, "agreement": {"barrier_from_above": "The 4 functionals span 0.25 eV (22% of r²SCAN+rVV10's value), and agree on the sign.", "binding_energy": "The 4 functionals span 0.61 eV (156% of r²SCAN+rVV10's value), and differ in sign.", "top_over_the_free_atom": "The 4 functionals span 0.85 eV (109% of r²SCAN+rVV10's value), and agree on the sign."}, "rates": {"about": "log₁₀ of the passages a second of an atom at the upper landing, by Arrhenius's law with an assumed, and not calculated, attempt frequency of 10¹³ per second. It leaves out getting away on the far side, and the atom's leaving by easier ways.", "at_100_C": {"r²SCAN+rVV10": -2.7, "HSE06+rVV10": -4.7, "rev-vdW-DF2": -3.2, "RPBE": -6.0, "spread_in_decades": 3.4}, "at_400_C": {"r²SCAN+rVV10": 4.3, "HSE06+rVV10": 3.2, "rev-vdW-DF2": 4.0, "RPBE": 2.4, "spread_in_decades": 1.9}}, "landing_from_above": {"height_A": 2.42, "nearest_neighbours_A": {"H": [2.64, 2.73], "B": [2.75]}, "guest_hirshfeld_moment_muB": 0.78, "guest_bader_charge_e": 0.02, "largest_move_of_a_sheet_atom_A": 0.06, "cell_moment_muB": {"r²SCAN+rVV10": 1.0, "HSE06+rVV10": 1.0, "rev-vdW-DF2": 1.0, "RPBE": 1.0}, "highest_filled_and_lowest_empty_level_from_the_upper_vacuum_eV": {"r²SCAN+rVV10": [-4.79, -3.57], "HSE06+rVV10": [-4.84, -3.3]}}, "top_of_the_path": {"height_A": 0.0, "nearest_neighbours_A": {"H": [2.16, 2.16, 2.24, 2.24], "N": [2.5, 2.5]}, "guest_hirshfeld_moment_muB": 0.51, "guest_bader_charge_e": 0.05, "largest_move_of_a_sheet_atom_A": 0.73, "cell_moment_muB": {"r²SCAN+rVV10": 1.0, "HSE06+rVV10": 1.0, "rev-vdW-DF2": 1.0, "RPBE": 1.0}, "highest_filled_and_lowest_empty_level_from_the_upper_vacuum_eV": {"r²SCAN+rVV10": [-3.62, -2.66], "HSE06+rVV10": [-3.84, -2.43]}, "energy_of_bending_the_sheet_alone_eV": 0.6}, "path": {"about": "From above to below, in r²SCAN+rVV10. Energies count from the landing from above, and the images' include the smearing's entropy.", "steps": [{"minimum_eV": 0.0, "height_A": 2.42, "nearest_neighbours_A": {"H": [2.64, 2.73], "B": [2.75]}}, {"hop": "climbed", "top_eV": 1.16, "images_height_A": [2.42, 2.38, 1.9, 1.07, 0.0, -0.93, -1.78, -2.28, -2.42], "images_eV": [0.0, 0.02, 0.25, 0.78, 1.16, 0.86, 0.33, 0.06, 0.0], "images_cell_moment_muB": [1.0, 1.0, 1.0, 1.0, 1.0, 1.0, 1.0, 1.0, 1.0]}, {"minimum_eV": 0.0, "height_A": -2.42, "nearest_neighbours_A": {"H": [2.64, 2.73], "B": [2.75]}}], "crosses_this_far_from_the_axis_A": 0.5}, "structures": {"about": "Cartesian positions in Å, from r²SCAN+rVV10, of the guest and of 24 of the sheet's atoms about its way.", "cell": [[14.996, 0.0, 0.0], [-7.498, 12.987, 0.0], [0.0, 0.0, 14.0]], "empty": ["B -2.49 2.89 -0.25", "N -1.26 2.27 -0.64", "B 1.25 -3.62 0.19", "N 1.32 -2.20 0.01", "N 2.57 -0.04 -0.01", "B 0.00 2.96 -0.64", "N 1.26 2.33 -0.90", "N 0.00 4.36 -0.31", "B 2.54 -1.47 0.00", "B 3.76 0.72 -0.18", "B 2.51 2.92 -0.52", "N -3.78 -2.18 0.30", "B -3.75 0.71 0.24", "N -2.59 -0.04 0.63", "N -3.72 2.15 -0.01", "B -1.27 -3.64 0.52", "B -2.57 -1.48 0.64", "N -1.39 -2.25 0.89", "H -0.58 -1.79 1.28", "H -1.76 0.47 0.88", "H -1.28 1.29 -0.89", "H 1.27 1.40 -1.28", "H 1.71 0.46 0.17", "H 0.46 -1.71 -0.17"], "landing_from_above": ["Ag 0.18 1.96 1.89", "B -2.50 2.89 -0.25", "N -1.26 2.27 -0.66", "B 1.25 -3.62 0.20", "N 1.32 -2.20 0.04", "N 2.57 -0.04 -0.02", "B 0.00 2.96 -0.66", "N 1.26 2.33 -0.92", "N 0.00 4.36 -0.33", "B 2.54 -1.47 0.01", "B 3.76 0.72 -0.19", "B 2.52 2.92 -0.53", "N -3.78 -2.18 0.30", "B -3.75 0.71 0.24", "N -2.60 -0.05 0.64", "N -3.72 2.15 0.00", "B -1.28 -3.64 0.53", "B -2.57 -1.48 0.64", "N -1.39 -2.25 0.91", "H -0.59 -1.79 1.32", "H -1.77 0.45 0.93", "H -1.29 1.29 -0.88", "H 1.27 1.38 -1.27", "H 1.71 0.44 0.21", "H 0.46 -1.70 -0.12"], "top_of_the_path": ["Ag -0.45 0.26 0.00", "B -2.50 2.91 -0.34", "N -1.31 2.39 -0.99", "B 1.27 -3.63 0.34", "N 1.35 -2.22 0.16", "N 2.60 -0.06 -0.17", "B 0.00 3.03 -0.89", "N 1.26 2.40 -1.17", "N 0.01 4.37 -0.39", "B 2.56 -1.48 0.00", "B 3.78 0.71 -0.34", "B 2.52 2.94 -0.70", "N -3.78 -2.20 0.39", "B -3.77 0.71 0.34", "N -2.72 -0.06 0.99", "N -3.69 2.13 0.00", "B -1.28 -3.66 0.70", "B -2.62 -1.51 0.89", "N -1.45 -2.30 1.17", "H -0.64 -1.83 1.55", "H -2.05 0.46 1.55", "H -1.42 1.55 -1.55", "H 1.26 1.47 -1.56", "H 1.71 0.42 -0.04", "H 0.49 -1.69 0.03"]}, "run_times": ["relaxation with r²SCAN+rVV10 in our DFT code (2 atoms): 4 s on 8 vCPUs (AMD EPYC).", "starting structures, relaxed by the learned potential PET-MAD-S 1.6 (74 atoms): 88 s on 4 vCPUs (AMD EPYC).", "r²SCAN+rVV10 relaxations in our DFT code, with searches for lower electronic states, 17 runs (74 to 75 atoms): 35 to 164 s each on 16 vCPUs (AMD EPYC, Intel Xeon).", "a search for resting places and paths, by the learned potential PET-MAD-S 1.6 (75 atoms): 1,065 s on 8 vCPUs (AMD EPYC).", "r²SCAN+rVV10 climbing elastic band in our DFT code, with a search for lower electronic states at its top (75 atoms): 494 s on 16 vCPUs (AMD EPYC).", "single points in our DFT code, with searches for lower electronic states, by r²SCAN+rVV10, rev-vdW-DF2, RPBE, 4 runs (1 to 75 atoms): 39 to 126 s each on 16 vCPUs (AMD EPYC).", "HSE06+rVV10 single point in our DFT code, started from r²SCAN+rVV10's, with searches for lower electronic states, 4 runs (1 to 75 atoms): 16 to 24 s each on one H200.", "single points in our DFT code, with searches for lower electronic states, by r²SCAN+rVV10 (74 atoms): 30 s on 16 vCPUs (AMD EPYC).", "r²SCAN+rVV10 relaxation of the solid metal in our DFT code (1 atoms): 7 s on 8 vCPUs (AMD EPYC)."]}